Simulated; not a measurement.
{"what": "the N 1s XPS line, atom by atom", "series": ["the N 1s line in this stack, by the atom's bonds and depth, with typical atoms of the commonest and the most unlike bondings"], "stack": "monoclinic HfO₂(010) between TiN(001) electrodes with 3.7 more O per nm²", "model": "The clean cell has 296 atoms and an area of 107 Å², with sides of 10.6 and 10.7 Å. It repeats the electrode and the oxide with no vacuum, so it's a shorted capacitor with two interfaces, whose outer planes of metal are 21.8 Å apart. The electrode is 5 atomic planes of rock-salt TiN(001). It's strained by +2.5% and −3.0% in the plane, to fit the oxide, which has r²SCAN's lattice. The oxide has 4 O atoms beyond its formula for each interface. From interface 1 to 2, its planes of 8 cations have 12, 16, 16, 16, 16, 16, 16 and 12 O atoms before, between and after them. The learned potential PET-MAD annealed its faces from 2200 K, with springs that kept the electrode whole and the layers from mixing. r²SCAN took the lowest of 3 such stacks, tried 14 local disturbances on it (none of the last round lowered it by over 0.06 eV), and relaxed its atoms and period. It is one model, and a real interface has many structures. ", "method": "XPS binding energies by ΔSCF in VASP 6.6.1, with plane waves to 420 eV and PAW potentials, in the meta-GGA r²SCAN, the meta-GGA LAK and the GGA PBEsol, each self-consistent. A binding energy is the total energy with one core electron taken from one atom, less the ground state's, with the atoms held. The valence electrons relax about the hole. The hole is spherical and has no spin, and the other core electrons are frozen, so there are no multiplets, spin–orbit splittings, satellites or widths. The structures were relaxed beforehand in our DFT code's r²SCAN. The runs have the one k-point (¼, ¼, 0), 0.2 eV of Gaussian smearing and no spin. The electron goes to the Fermi level, so the cell stays neutral. The hole's periodic images are removed by this study's own model of a Gaussian charge between grounded plates, with the oxide's calculated optical permittivity. The metal's electrons screen the hole, partly on its own atom, whose gain is counted in the bands within about 1 eV of the Fermi level. Holes are made only in the metal and within about 5.5 Å of it, since in so small a cell a further one and its images can pull the oxide's conduction band down to the Fermi level. The PAW files are Hf_sv_GW, N, O and Ti_sv. Where mixing didn't settle, a run went on by direct minimisation, and any error from FEXCP is that first try's.", "known_errors": "Against measurements, this study's HSE06 values (r²SCAN's at metals) were off on average by 0.32 eV (28.4%) in 55 shifts of atoms at interfaces or defects (with the right sign in 50 of the 51 of 0.3 eV or more), 0.33 eV (12.1%) in 16 shifts between layers (with the right sign in 16 of the 16 of 0.3 eV or more) and 0.42 eV (42% of a typical shift of 1 eV) in 38 lines counted from another element's or from a metal's Fermi level. Our marks are 25% with nine right signs in ten for each of the first two groups, and 0.5 eV for the third. By those, the first misses. Without GeO₂'s values, whose miss led us to change Ge's PAW file, the first group was 0.29 eV (26.6%) off, and the first misses. 49 more measured values have no calculated one. A measured peak's assignment to a bonding is itself often inferred, and some were measured on another shell, as Ga's and Ge's 3d. As a test of the frozen core, HSE06's shifts between gas molecules were set against all-electron ΔSCF in PySCF: N 1s was, on average over 5 shifts, 0.07 eV (2%) off. The oxide's binding energies include this model's interface dipole, and are probably too high: against 18 measurements, such stacks' barriers for electrons in our DFT code's HSE06 were 0.8 eV off on average (25%) with oxidised interfaces and 1.3 eV (42%) with stoichiometric ones, mostly too low. In r²SCAN, in two stacks on Ru, a 4 × 4 mesh of k-points lowered the metal's line by 0.12 to 0.13 eV, which can be most of a metal atom's shift, and six of the oxide's by up to 0.06 eV (6% of a shift of 1 eV). In four stacks, twice the area moved eight of the oxide's lines by −0.07 to +0.12 eV. It raised most those whose hole draws part of an electron into the oxide, as happens where the barrier is low. ", "conventions": "A shift is positive where the binding energy is higher, and counts from a layer's mean line in the clean stack: N 1s from that of the electrode. A mean line is that of the layer's regular inner atoms, with their mean initial state and the mean screening of up to three of them. In the oxide they are those 3 to 5.5 Å from the metal, which screens them more than it would a thick film, and so unevenly that this zero is uncertain by a few tenths of an eV. A shift's initial-state part is that of the core's Kohn–Sham level in the ground state, and its final-state part is the rest, which comes from how the hole is screened. Each binding energy is calculated as a difference from the same line in a gas, and put on an absolute scale by the measured N 1s at 405.56 eV in NH₃ (as given in Huang, J. Chem. Theory Comput., 20, 7990, 2024). A shift uses no measured value. Bader charges are our DFT code's, in r²SCAN, without the hole. Atoms keep their numbers in the clean stack. A depth counts from the plane that divides two layers, which an interface's own atoms can lie on either side of.", "mean_lines": [{"line": "N 1s", "layer": "electrode", "inner_atoms": 12, "of_which_a_hole_counts_in_the_mean": 1, "shift_eV": "the zero", "N 1s binding energy from the Fermi level, eV": {"r²SCAN": 397.16, "LAK": 397.1, "PBEsol": 397.37}, "standard_deviation_of_their_initial_state_shifts_in_PBEsol_eV": 0.01}], "atoms_with_a_hole": [{"atom": "N11", "place": "in the electrode's outer plane at interface 2", "bonds_angstrom": {"Ti23": 2.027, "Ti15": 2.057, "Ti44": 2.063, "Ti22": 2.211, "Ti16": 2.221}, "bader_charge": -1.68, "N 1s shift, eV": {"r²SCAN": -0.64, "LAK": -0.66, "PBEsol": -0.61}, "parts_of_PBEsol's_shift_eV": {"initial_state": -0.56, "final_state": -0.05}, "N 1s binding energy from the Fermi level, eV": {"r²SCAN": 396.52, "LAK": 396.43, "PBEsol": 396.77}}, {"atom": "N61", "place": "4.3 Å into the electrode from the electrode's outer plane at interface 2", "bonds_angstrom": {"Ti46": 2.089, "Ti94": 2.089, "Ti66": 2.105, "Ti72": 2.105, "Ti55": 2.12, "Ti65": 2.12}, "bader_charge": -1.85, "N 1s shift, eV": {"r²SCAN": 0.0, "LAK": 0.0, "PBEsol": 0.0}, "parts_of_PBEsol's_shift_eV": {"initial_state": 0.0, "final_state": 0.0}, "N 1s binding energy from the Fermi level, eV": {"r²SCAN": 397.16, "LAK": 397.09, "PBEsol": 397.37}}], "agreement_of_the_functionals_on_those_shifts": {"margin": 0.1, "all methods": {"on_each_atom's_sign": {"agree": 1, "disagree": 0, "too_close_to_tell": 1}, "on_each_pair's_order": {"agree": 1, "disagree": 0}}, "LAK against r²SCAN": {"on_each_atom's_sign": {"agree": 1, "disagree": 0, "too_close_to_tell": 1}, "on_each_pair's_order": {"agree": 1, "disagree": 0}, "mean_difference": -0.01, "mean_absolute_difference_as_percent_of_the_mean_size": 3.1, "mean_absolute_difference_in_changes_between_atoms_as_percent_of_their_mean_size": 3.1}, "PBEsol against r²SCAN": {"on_each_atom's_sign": {"agree": 1, "disagree": 0, "too_close_to_tell": 1}, "on_each_pair's_order": {"agree": 1, "disagree": 0}, "mean_difference": 0.015, "mean_absolute_difference_as_percent_of_the_mean_size": 4.7, "mean_absolute_difference_in_changes_between_atoms_as_percent_of_their_mean_size": 4.7}}, "PBEsol's initial-state shifts of all the N atoms, with no hole": [{"layer": "electrode", "bonded_to": "five Ti", "atoms": 24, "mean_eV": -0.53, "range_eV": [-0.65, -0.4]}, {"layer": "electrode", "bonded_to": "six Ti", "atoms": 36, "mean_eV": -0.05, "range_eV": [-0.21, 0.02]}], "median minutes for one hole on 32 CPUs, with each functional starting from the last one's orbitals": {"PBEsol": 14.8, "r²SCAN": 11.4, "LAK": 36.4}, "run_times": ["single points of the ground state in VASP, in PBEsol, then r²SCAN, then LAK (296 atoms): 3,055 s on 32 vCPUs (AMD EPYC).", "single points with a core hole in VASP, in PBEsol, then r²SCAN, then LAK, 2 runs (296 atoms): 3,207 to 4,308 s each on 32 vCPUs (AMD EPYC, Intel Xeon)."]}